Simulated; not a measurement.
{"material": "amorphous SiO₂/largely crystalline HfO₂ with an oxide layer of 75% B and 25% Sn", "family": "dipole layers between amorphous silica and largely crystalline hafnia", "design": {"dopant": "Sn", "codopant": "B", "share": 75}, "added_cations_1e14_per_cm2": {"B": 5.44, "Sn": 1.81}, "method": "Learned potentials made this structure. NEP89 quenched the two films, and PET-MAD relaxed them, and then, with every mass set to 25 u, melted the middle of the stack at 5000 K, held it at 3200 K for 4.5 ps, cooled it to 1400 K in 9 ps and then to 100 K, and relaxed it. r²SCAN at 500 eV (PAW, Γ point, dipole correction) then relaxed it for up to 12 steps, towards 0.12 eV/Å. Atoms tagged 0 stayed where the potentials put them, and those tagged 2 moved as one body. The undoped stacks' and crystalline oxides' values were calculated beforehand in the DFT code, with the same PAW files. A threshold shift is the vacuum step of a blank, which is the same stack with a layer of HfO₂, less this stack's.", "check_against_measurements": "This method missed its check: for six elements, differences between mean shifts were 0.32 V off, where 0.25 was allowed and predicting no change gives 0.44. That supports a large change's direction, and not its size. The other quantities are unchecked. No measured shift was compared for B. No measured shift was compared for Sn.", "limits": "There is no silicon channel, gate metal or fixed charge, and the layer was put at the interface by hand. The potentials have no explicit long-range electrostatics. PET-MAD's energies favour large dipoles more than r²SCAN's do, so it probably exaggerates differences between layers. The slab's free faces can set its gap. The melt's height is fixed by an assumed volume for each oxide, which the added thickness mostly repeats.", "note": "This is one small glass. Its step scatters from glass to glass by 0.6 to 1.2 V, depending on the layer, so only the mean of many is a prediction. A state's shares are as the DFT code divides it among the atoms, and another division would give other shares.", "zero_of_the_shifts": "The blank only adds HfO₂ to HfO₂, which should shift nothing, yet its vacuum step lies 0.26 ± 0.05 V from that of the stack with no layer, for an unknown cause. So the zero of these shifts is unsure by about that much, and those from the blank were mostly more negative than the measured ones. This layer's mean shift is negative from the blank and positive from the stack with no layer, so the calculation doesn't show which way it moves a threshold.", "threshold_shift_of_all_cells_V": {"mean": -0.013, "standard_error": 0.08, "cells": 111, "mean_from_the_stack_with_no_layer": 0.24}, "left_out_of_the_mean_because": "the gap was under 0.2 eV", "r2SCAN": {"vacuum_step_hafnia_less_silica_eV": -1.274, "slab_gap_eV": 0.045, "highest_filled_state_shares": {"O": 0.93, "Si": 0.01, "Hf": 0.02, "B": 0.02, "Sn": 0.02}, "lowest_empty_state_shares": {"O": 0.6, "Si": 0.02, "Hf": 0.02, "B": 0.01, "Sn": 0.35}, "threshold_shift_V": -0.319, "largest_force_left_eV_per_angstrom": 2.031, "dopants": {"B": {"effective_coordination_number": 2.93, "oxygen_bond_angstrom": 1.374, "share_of_its_oxygens_on_Si": 0.06, "share_of_its_oxygens_on_Hf": 0.88}, "Sn": {"effective_coordination_number": 3.89, "oxygen_bond_angstrom": 2.021, "share_of_its_oxygens_on_Si": 0.75, "share_of_its_oxygens_on_Hf": 0.38}}, "Si_O_Si_bridges": 44, "oxygens_on_one_Si": 8, "O_O_bonds": 0}, "structure_from_the_learned_potentials": {"cell_angstrom": [10.5, 10.5, 29.0], "elements": "O O O Si O O Si O O Si Si Si O O Si Si O Si O Si O Si Si Si O O Si O Si O O O Si Si O O Si O O Si O O Si O O O O O O O O O O Si O Si Si O O Si O O O O O O O O Si O O O O O O O Hf Hf Hf Hf Hf Hf O Hf O Hf O O O O Hf O Hf O O O Hf O O Hf O O O O O O Hf Hf O O O O Hf Hf O O O O O O O O O O Hf O O O O O Hf Hf Hf Hf O Hf O Hf O O O O O Hf O O B Sn O B O B O O O O O B O B O O B O Sn", "tags": "100100001000001110111101111100100010100001000010111100110001100001110101211222212111111212221122221122111111212121212111212221212211222212121221111111111111111111111", "positions_angstrom": [[9.546, 8.392, 13.435], [1.394, 6.51, 7.588], [8.62, 4.161, 5.331], [0.79, 6.015, 10.682], [8.257, 10.079, 8.871], [5.277, 7.773, 5.803], [3.845, 8.242, 6.371], [9.301, 0.424, 6.769], [4.911, 8.374, 10.262], [4.896, 7.31, 9.082], [1.675, 0.043, 8.957], [8.517, 4.153, 8.459], [9.757, 8.275, 7.502], [2.667, 0.768, 7.92], [8.315, 10.166, 10.496], [7.058, 2.455, 11.254], [5.857, 2.36, 12.315], [6.628, 7.547, 6.657], [4.669, 5.93, 9.857], [3.612, 0.793, 11.19], [4.145, 1.765, 10.018], [5.825, 7.667, 14.464], [4.367, 3.67, 6.374], [5.66, 8.948, 11.572], [9.799, 9.837, 10.986], [0.024, 4.618, 11.005], [8.948, 4.788, 11.389], [0.814, 7.005, 11.956], [2.022, 5.938, 6.206], [6.277, 7.185, 8.224], [7.179, 9.204, 11.105], [3.202, 4.806, 6.239], [3.911, 0.792, 6.909], [8.727, 9.536, 7.42], [6.464, 2.769, 9.749], [3.847, 7.892, 7.975], [10.226, 6.956, 13.193], [3.892, 2.138, 5.951], [4.679, 3.568, 7.963], [0.535, 7.675, 8.309], [0.061, 2.708, 6.5], [8.1, 3.525, 11.901], [7.195, 4.681, 6.002], [7.486, 8.92, 6.589], [1.434, 8.998, 8.553], [0.747, 5.16, 5.489], [0.776, 6.709, 14.426], [3.81, 9.864, 6.128], [10.493, 6.93, 9.611], [7.912, 1.116, 11.09], [5.804, 7.996, 12.849], [3.304, 1.779, 12.454], [7.202, 4.192, 7.539], [10.064, 4.243, 6.151], [4.263, 7.393, 14.84], [3.623, 5.493, 11.029], [5.148, 2.332, 8.892], [7.341, 6.294, 5.94], [0.371, 0.977, 8.756], [4.393, 3.019, 12.609], [2.29, 0.092, 10.49], [2.702, 7.331, 5.616], [9.688, 4.899, 7.602], [8.979, 2.593, 8.576], [5.714, 4.137, 5.524], [8.537, 6.017, 16.559], [4.082, 4.006, 11.369], [8.306, 4.962, 9.86], [9.943, 1.676, 7.624], [2.24, 5.589, 10.182], [5.21, 1.019, 7.905], [4.708, 10.257, 11.796], [9.884, 0.77, 23.669], [0.845, 9.369, 18.022], [9.886, 4.374, 19.994], [1.134, 3.163, 21.653], [2.887, 4.58, 22.134], [1.134, 1.918, 23.241], [8.14, 7.162, 23.244], [7.631, 10.109, 16.354], [6.386, 4.582, 22.134], [8.587, 2.718, 15.97], [5.835, 1.939, 19.295], [9.732, 5.475, 18.099], [9.875, 1.802, 19.78], [4.867, 0.199, 19.035], [6.52, 4.224, 20.015], [8.146, 8.412, 21.661], [3.342, 0.358, 17.721], [1.136, 5.691, 21.854], [9.887, 9.827, 22.147], [1.138, 8.412, 21.661], [0.995, 3.042, 19.571], [2.646, 7.24, 19.571], [9.89, 8.459, 23.623], [2.886, 8.461, 23.617], [8.136, 1.916, 23.239], [2.884, 3.213, 23.609], [2.977, 5.423, 16.104], [3.342, 3.338, 15.662], [9.885, 3.212, 23.614], [4.635, 0.442, 21.85], [9.396, 0.681, 16.178], [3.169, 9.536, 19.984], [6.452, 9.739, 20.019], [2.739, 4.418, 19.994], [4.658, 3.59, 19.469], [2.614, 5.528, 18.074], [4.637, 5.695, 21.846], [6.756, 6.401, 14.901], [6.383, 3.212, 23.605], [0.963, 4.227, 17.949], [2.884, 9.829, 22.143], [7.956, 8.398, 19.551], [2.89, 6.018, 23.662], [8.036, 1.109, 18.231], [8.138, 0.439, 21.855], [8.525, 9.094, 17.78], [1.259, 1.501, 18.183], [6.682, 6.993, 18.991], [2.885, 0.772, 23.665], [8.717, 3.597, 17.787], [1.133, 0.44, 21.856], [4.633, 3.169, 21.65], [6.385, 9.83, 22.142], [5.786, 0.188, 17.128], [6.387, 6.019, 23.661], [10.063, 3.364, 14.819], [8.141, 3.163, 21.653], [8.138, 5.692, 21.85], [9.996, 0.326, 18.24], [7.991, 2.68, 19.474], [4.634, 1.918, 23.235], [4.639, 7.165, 23.24], [9.886, 6.017, 23.666], [9.887, 4.578, 22.138], [9.776, 9.581, 20.041], [1.137, 7.164, 23.245], [1.61, 2.409, 15.542], [6.388, 8.461, 23.614], [4.655, 8.184, 18.753], [4.637, 8.417, 21.658], [6.383, 0.772, 23.663], [0.726, 8.083, 19.402], [4.358, 3.829, 13.979], [6.598, 8.93, 15.166], [3.507, 8.288, 19.515], [2.717, 6.174, 14.246], [3.453, 6.325, 12.389], [2.577, 1.175, 18.416], [3.134, 1.794, 19.57], [7.58, 5.574, 15.645], [6.937, 1.461, 15.565], [7.429, 4.228, 15.459], [4.572, 1.787, 15.78], [0.899, 6.654, 17.892], [3.74, 3.638, 17.67], [0.928, 3.347, 14.796], [9.041, 5.915, 12.589], [5.363, 6.927, 18.799], [9.47, 6.99, 19.467], [4.658, 5.777, 18.674], [5.679, 1.212, 16.148], [1.79, 4.214, 14.143], [0.159, 9.979, 12.806]]}, "structure_after_r2SCAN": {"cell_angstrom": [10.5, 10.5, 29.0], "elements": "O O O Si O O Si O O Si Si Si O O Si Si O Si O Si O Si Si Si O O Si O Si O O O Si Si O O Si O O Si O O Si O O O O O O O O O O Si O Si Si O O Si O O O O O O O O Si O O O O O O O Hf Hf Hf Hf Hf Hf O Hf O Hf O O O O Hf O Hf O O O Hf O O Hf O O O O O O Hf Hf O O O O Hf Hf O O O O O O O O O O Hf O O O O O Hf Hf Hf Hf O Hf O Hf O O O O O Hf O O B Sn O B O B O O O O O B O B O O B O Sn", "tags": "100100001000001110111101111100100010100001000010111100110001100001110101211222212111111212221122221122111111212121212111212221212211222212121221111111111111111111111", "positions_angstrom": [[9.527, 7.992, 13.876], [1.394, 6.51, 7.588], [8.62, 4.161, 5.331], [0.709, 6.065, 10.628], [8.257, 10.079, 8.871], [5.277, 7.773, 5.803], [3.845, 8.242, 6.371], [9.301, 0.424, 6.769], [4.82, 8.534, 10.088], [4.896, 7.31, 9.082], [1.675, 0.043, 8.957], [8.517, 4.153, 8.459], [9.757, 8.275, 7.502], [2.667, 0.768, 7.92], [8.127, 10.131, 10.524], [6.911, 2.497, 11.249], [5.716, 2.652, 12.335], [6.628, 7.547, 6.657], [4.688, 5.973, 9.935], [3.595, 0.687, 11.172], [4.249, 1.654, 10.065], [5.533, 7.073, 14.032], [4.367, 3.67, 6.374], [5.533, 8.858, 11.487], [9.508, 9.942, 11.45], [0.03, 4.616, 10.958], [8.944, 4.676, 11.34], [0.65, 7.026, 11.93], [2.022, 5.938, 6.206], [6.277, 7.185, 8.224], [7.111, 9.033, 11.148], [3.202, 4.806, 6.239], [3.911, 0.792, 6.909], [8.727, 9.536, 7.42], [6.411, 2.905, 9.749], [3.847, 7.892, 7.975], [10.191, 6.659, 13.196], [3.892, 2.138, 5.951], [4.679, 3.568, 7.963], [0.535, 7.675, 8.309], [0.061, 2.708, 6.5], [8.176, 3.35, 11.827], [7.195, 4.681, 6.002], [7.486, 8.92, 6.589], [1.434, 8.998, 8.553], [0.747, 5.16, 5.489], [0.733, 6.029, 14.248], [3.81, 9.864, 6.128], [10.385, 6.973, 9.589], [7.46, 1.007, 11.058], [5.431, 7.603, 12.501], [3.21, 1.697, 12.402], [7.202, 4.192, 7.539], [10.064, 4.243, 6.151], [4.078, 6.939, 14.749], [3.468, 5.487, 10.889], [5.148, 2.332, 8.892], [7.341, 6.294, 5.94], [0.371, 0.977, 8.756], [4.142, 3.043, 12.449], [2.27, 0.051, 10.481], [2.702, 7.331, 5.616], [9.688, 4.899, 7.602], [8.979, 2.593, 8.576], [5.714, 4.137, 5.524], [8.018, 5.37, 15.989], [3.742, 3.937, 11.176], [8.278, 4.945, 9.864], [9.943, 1.676, 7.624], [2.144, 5.733, 9.996], [5.21, 1.019, 7.905], [4.665, 10.178, 11.89], [9.154, 0.048, 23.215], [0.159, 8.654, 17.543], [9.155, 3.667, 19.529], [0.405, 2.442, 21.199], [2.157, 3.859, 21.68], [0.405, 1.196, 22.787], [7.411, 6.441, 22.79], [7.028, 9.529, 15.909], [5.657, 3.86, 21.68], [7.716, 2.058, 15.712], [5.308, 1.205, 18.748], [9.056, 4.839, 17.604], [9.098, 1.093, 19.298], [4.169, -0.526, 18.5], [5.801, 3.51, 19.57], [7.416, 7.69, 21.207], [2.618, -0.425, 17.162], [0.406, 4.969, 21.4], [9.158, 9.105, 21.693], [0.408, 7.691, 21.207], [0.205, 2.387, 19.14], [1.986, 6.476, 19.193], [9.161, 7.737, 23.169], [2.156, 7.739, 23.163], [7.406, 1.194, 22.785], [2.154, 2.491, 23.155], [2.517, 4.756, 15.835], [2.618, 2.652, 15.3], [9.155, 2.49, 23.16], [3.906, -0.279, 21.396], [8.862, -0.109, 15.38], [2.467, 8.788, 19.498], [5.757, 9.042, 19.516], [2.006, 3.607, 19.526], [3.967, 2.778, 19.036], [1.933, 4.816, 17.726], [3.908, 4.973, 21.392], [6.372, 5.721, 14.218], [5.654, 2.49, 23.151], [0.236, 3.516, 17.45], [2.154, 9.107, 21.689], [7.241, 7.662, 19.135], [2.161, 5.296, 23.208], [7.576, 0.724, 17.28], [7.408, -0.283, 21.401], [7.788, 8.586, 17.447], [0.635, 0.795, 17.856], [6.016, 6.259, 18.463], [2.156, 0.051, 23.211], [7.819, 3.157, 17.441], [0.404, -0.281, 21.402], [3.904, 2.447, 21.196], [5.656, 9.108, 21.688], [5.114, -0.406, 16.574], [5.658, 5.297, 23.207], [9.379, 2.585, 14.806], [7.412, 2.441, 21.199], [7.409, 4.97, 21.396], [9.375, -0.411, 17.866], [7.262, 2.095, 19.046], [3.905, 1.196, 22.781], [3.909, 6.443, 22.786], [9.157, 5.295, 23.212], [9.158, 3.856, 21.684], [9.112, 8.895, 19.574], [0.408, 6.442, 22.791], [1.028, 1.289, 14.911], [5.659, 7.739, 23.16], [3.971, 7.407, 18.297], [3.907, 7.695, 21.204], [5.654, 0.05, 23.209], [0.089, 7.394, 18.978], [3.686, 3.82, 13.834], [6.39, 8.24, 14.712], [2.849, 7.533, 19.104], [2.704, 5.72, 14.111], [3.221, 6.225, 12.28], [1.971, 0.431, 17.94], [2.719, 0.942, 19.052], [7.043, 4.915, 15.113], [6.253, 0.776, 14.934], [6.705, 3.594, 15.078], [3.934, 1.206, 15.15], [0.276, 5.972, 17.482], [2.988, 2.806, 17.26], [0.204, 2.455, 14.6], [8.954, 5.749, 12.583], [4.684, 6.157, 18.341], [8.805, 6.326, 18.975], [3.984, 4.995, 18.281], [5.008, 0.561, 15.547], [1.011, 3.423, 14.058], [-0.904, 9.996, 13.531]]}, "run_times": ["melt and quench of 2 cells with the learned potential PET-MAD, 64 runs (165 atoms): 3,891 to 7,274 s each on 4 vCPUs (AMD EPYC).", "r²SCAN relaxation, 127 runs (165 atoms): 132 to 909 s each on 16 vCPUs (AMD EPYC, Intel Xeon).", "HSE06 single point, 4 runs (165 atoms): 714 to 772 s each on 16 vCPUs (Intel Xeon)."]}